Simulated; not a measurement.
{"formula": "LiYNiGe", "space_group": "F-43m", "property": "refractive index and optical absorption", "method": {"name": "r²SCAN by independent particles, moved to HSE06's gap, without excitons, local fields, phonons or spin–orbit coupling", "program": "dft", "known_error": "In our tests on 54 crystals with direct gaps over 1.2 eV, it missed the refractive index measured below the gap by 3% on average, while Abbe numbers were about a quarter too high, and absorption near the edge was often only half the measured."}, "notes": ["The onsets share the error of HSE06's gap. In our tests on eight compounds of Cr, Fe, Co or Ni without moments, HSE06's gap was always wider than the measured one, by 0.5 to 2.3 eV, about as much as it lay above plain r²SCAN's.", "Coordinates of k are in the reciprocal axes of the conventional cell.", "The remaining notes are on the crystal's structure and ground state.", "In an intermetallic compound, boride, carbide or silicide of a transition metal, the gap in r²SCAN can be too wide as well as too narrow."], "caution": "Some of these results are doubtful; see the notes after them.", "structure": {"cell": {"a": 6.271}, "sites": [["Li", "4a", 0, 0, 0], ["Y", "4c", 0.25, 0.25, 0.25], ["Ni", "4b", 0.5, 0.5, 0.5], ["Ge", "4d", 0.75, 0.75, 0.75]], "relaxed_in": "r²SCAN", "starting_structure": "a calculated one from the Open Quantum Materials Database"}, "values": {"refractive_index_at_long_wavelengths": 4.48, "electronic_permittivity": 20.1, "refractive_index_at_589_nm": 4.33, "abbe_number": null, "onset_of_direct_absorption_at_1_per_μm_eV": 1.19, "onset_above_band_gap_eV": 0.43, "onset_of_direct_absorption_at_10_per_μm_eV": 1.22, "direct_absorption_at_589_nm_per_μm": 60, "efficiency_of_an_ideal_solar_cell_0.5_μm_thick_by_direct_absorption_percent": 17.4}, "ground_state": {"method": "r²SCAN", "program": "dft", "energy_above_hull_meV_per_atom": 82, "magnetic_order": "none"}, "notes_on_the_results": {"notes": ["Every transition is moved up by 0.10 eV, which makes the least direct gap 1.19 eV, as in HSE06. The band gap in HSE06 is 0.76 eV, and without phonons nothing is absorbed between the two.", "The transition across r²SCAN's least direct gap, at a point near k = (0.22, 0.22, 0), is allowed: its Kane energy 2|p|²/m is 2.32 eV, as a mean over polarisations.", "Up to 8 eV, the mean ε₂, smoothed by 0.1 eV, has peaks of 26 at 2.0 eV, 20 at 4.3 eV and 15 at 5.1 eV.", "Light of 589 nm lies above the direct gap, so the index there is the real part of a complex one, which we haven't tested and which can change fast with the wavelength. The index doesn't rise from 656 nm to 486, where it is 5.49 and 3.66, so it has no Abbe number.", "Sunlight (AM1.5G) offers 57.3 mA/cm² above the band gap of 0.76 eV, of which a film 500 nm thick on a mirror, with no reflection at its front, absorbs 40.5 by direct transitions. With only the radiative loss of a perfect absorber with that gap, a film's efficiency would be 17.4%. With so indirect a gap a real film also absorbs with a phonon's help, as silicon does, and could be far more efficient."]}, "run_times": {"this_property": ["HSE06 single point with band energies (4 atoms, 6×6×6 k-mesh, bands at 2 k-points): 13 s on 16 vCPUs (Intel Xeon).", "r²SCAN single point with independent-particle optics (4 atoms, 8×8×8 k-mesh, 47 bands, k·p interpolation between the k-points): 21 s on 4 vCPUs (Intel Xeon).", "r²SCAN single point with independent-particle optics (4 atoms, 8×8×8 k-mesh, 1 k-point for the optics, 17 empty bands): 10 s on 4 vCPUs (Intel Xeon).", "Together these used 5.5 vCPU-minutes."]}}